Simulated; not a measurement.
{"formula": "Ni6Zn2Ge", "space_group": "P-62m", "property": "plasma frequency and Fermi velocity", "method": {"name": "r²SCAN", "program": "The DFT code and BoltzTraP2 26.3.1", "known_error": "In our tests on 28 metals, its plasma frequencies missed the measured ones by 13% in the median and were mostly too high, most of all in the magnets Fe and FeSn, at 1.7 and 2.6 times the measured."}, "notes": ["BoltzTraP2 interpolated the bands from 182 irreducible k-points. The sums over the Fermi surface are at 300 K, without spin–orbit coupling. The plasma frequency is Drude's, unscreened. All electrons are taken to have one mean free path λ, which isn't calculated. Correlations that make electrons heavier are left out."], "values": {"plasma_frequency_eV": 4.74, "rms_fermi_velocity_1e5_m_per_s": 3.67, "resistivity_times_mean_free_path_1e-16_ohm_m2": 9.0, "lowest_plasma_frequency_eV": 4.51, "highest_plasma_frequency_eV": 5.17, "resistivity_times_mean_free_path_along_best_axis_1e-16_ohm_m2": 6.5, "resistivity_times_mean_free_path_along_worst_axis_1e-16_ohm_m2": 11.2}, "structure": {"cell": {"a": 6.768, "c": 2.577}, "sites": [["Ni", "3f", 0.2948, 0, 0], ["Ni", "3g", 0.6332, 0, 0.5], ["Zn", "2c", "1/3", "2/3", 0], ["Ge", "1b", 0, 0, 0.5]], "relaxed_in": "r²SCAN", "starting_structure": "a calculated one from the Alexandria database"}, "ground_state": {"method": "r²SCAN", "program": "dft", "energy_above_hull_meV_per_atom": 100, "magnetic_order": "none"}, "notes_on_the_results": {"notes": ["The plasma frequency is 4.51 eV in the ab plane and 5.17 along c, with a root mean square of 4.74. On their own k-mesh, these sums have 0.73 states per eV and atom at the Fermi level.", "The resistivity times λ is 11.2 × 10⁻¹⁶ Ω m² in the ab plane and 6.50 along c, with a harmonic mean of 9.00."]}, "run_times": {"this_property": ["r²SCAN single point with band energies, 2 runs (9 atoms, 540 k-points): 60 s (bands at 80 k-points) and 92 s (bands at 182 k-points) on 4 vCPUs (Intel Xeon).", "r²SCAN single point with band energies (9 atoms, 540 k-points, bands at 320 k-points): 17 s on 16 vCPUs (AMD EPYC).", "BoltzTraP2, band interpolation and Boltzmann transport, 2 runs (9 atoms, 12 bands): 7 s (80 irreducible k-points) and 7 s (182 irreducible k-points) on 4 vCPUs (AMD EPYC).", "Together these used 16 vCPU-minutes."]}}